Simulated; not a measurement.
{"formula": "K3Ho2YO6", "space_group": "C2/m", "property": "orbital make-up of the electronic states", "method": {"name": "r²SCAN, with Löwdin's projections of the states", "program": "our DFT code", "known_error": "In our tests on 61 crystals, our DFT code and VASP agreed within 0.05 eV on a centre and 1 point on a share nine times in ten, but another choice of orbitals often changes a share by 10 to 60% of itself, and typically moves a centre by 0.1 eV, or by 0.3 for an early metal's d and 0.7 for a metal's p."}, "notes": ["Our DFT code projects the states on free atoms' orbitals, made orthogonal by Löwdin's method, and our own script averages over energy, so counts and shares are approximate.", "A shell's centre is the mean energy of the middle 80% of its filled states, over all its element's atoms, and its marks are the means around their 10% and 90% points. Its count includes its share of the bonds, so a formally empty shell has one too.", "What a shell has below the lowest energy that is counted, as in the 2s bands of N, O and F, is left out, so its count can be short.", "Energies are from the valence-band top, and states are counted down to −12 eV, or −17 for K 3p. A shell may have gaps between its marks, so its centre is a mean and needn't be a level. Weight in a distant band can pull a mark far out, and the centre too.", "The shares of the highest filled and the lowest empty state are means over any states that are degenerate with them. Those within 0.3 eV can differ, since a flatter band nearby can outweigh that state.", "The rest of the states lies in shells that aren't named, such as most elements' outer s, or in no orbital, as between the atoms. Most metals' empty p shells aren't projected on, so their neighbours' counts and shares take in part of that weight.", "The d shells of Ho and Y are wide enough to take in part of the neighbours' states, so their weight in the filled states can be too high.", "The remaining notes are on the crystal's structure and ground state.", "Ho is calculated as trivalent, with its 4f electrons held in the core, so their moment and levels are left out. Its PAW file is pslibrary's, regenerated with an added f projector that was set by agreement with VASP.", "The gap in r²SCAN is usually too narrow, but the 4f levels that are left out, above all Pr's and Tb's, can really lie inside a wide gap, and make the real one narrower still."], "values": {"filled_shells": {"K 3p": {"electrons_per_atom": 6.0, "centre_eV": -12.2, "lower_mark_eV": -12.6, "upper_mark_eV": -12.0}, "Ho 5d": {"electrons_per_atom": 1.3, "centre_eV": -1.63, "lower_mark_eV": -2.3, "upper_mark_eV": -0.8}, "Y 4d": {"electrons_per_atom": 1.2, "centre_eV": -1.59, "lower_mark_eV": -2.4, "upper_mark_eV": -0.8}, "O 2p": {"electrons_per_atom": 5.0, "centre_eV": -1.08, "lower_mark_eV": -2.1, "upper_mark_eV": -0.2}}, "shares_within_0.3_eV_of_the_valence_band_top_percent": {"O 2p": 95, "Ho 5d": 1, "the rest": 4}, "shares_within_0.3_eV_of_the_conduction_band_bottom_percent": {"Ho 5d": 39, "Y 4d": 23, "O 2p": 7, "the rest": 32}, "shares_of_the_highest_filled_state_percent": {"O 2p": 98, "the rest": 2}, "shares_of_the_lowest_empty_state_percent": {"Ho 5d": 39, "Y 4d": 22, "O 2p": 6, "the rest": 33}}, "structure": {"cell": {"a": 5.956, "b": 10.316, "c": 6.5, "beta": 107.78}, "sites": [["K", "2a", 0, 0, 0], ["K", "4g", 0, 0.3331, 0], ["Ho", "4h", 0, 0.1667, 0.5], ["Y", "2d", 0, 0.5, 0.5], ["O", "4i", 0.2269, 0, 0.6857], ["O", "8j", 0.2294, 0.3325, 0.6856]], "relaxed_in": "r²SCAN", "starting_structure": "a calculated one from the Alexandria database"}, "ground_state": {"method": "r²SCAN", "program": "our DFT code", "energy_above_hull_meV_per_atom": 0, "magnetic_order_without_4f_moments": "none"}, "notes_on_the_results": {"notes": ["The highest energy at which K 3p holds most of the states is −11.89 eV, and the next band begins 9.10 eV above that."]}, "run_times": {"this_property": ["Our DFT code, r²SCAN single point with density of states (12 atoms, 100 k-points, 1,089-point k-mesh for the density of states): 36 s on 16 vCPUs (Intel Xeon)."]}}